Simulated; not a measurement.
{"formula": "Gd2Ti4O11", "space_group": "C2/c", "property": "Mössbauer parameters", "of": {"nucleus": "155Gd"}, "method": {"name": "r²SCAN", "program": "dft", "known_error": "In our tests its isomer shifts missed 17 measured ones by 0.02 mm/s on average, of a range of 0.7."}, "notes": ["The parameters are for atoms at rest. Velocities are for the γ ray of 86.5 keV. The coupling is eQVzz, for the ground level's tabulated quadrupole moment Q of +1270 mb (Stone, IAEA, INDC(NDS)-0833, 2021).", "The isomer shift is against a source in SmPd₃, from the density at the nucleus by a straight line that is fitted to the measured shifts of 17 sites. Thirteen of those sites are in closely related silicides, and none is in an oxide. In our tests on three metals, Vzz was 0.4 to 1.6 times the measured one.", "Spin–orbit coupling is left out, which can move the gradients at and beside Gd. In our tests it moved some heavy elements' by next to nothing, and Bi's in Bi₂Se₃ by over half.", "The gradients are those of the magnetic state, whose order, uneven filling of the orbitals or slight distortion can give a site a gradient or an asymmetry that the structure's symmetry forbids.", "Where the asymmetry is near 1, the signs and Vzz's axis say little.", "The remaining notes are on the crystal's structure and ground state.", "In a wide-gap oxide of Ti, V, Nb, Ta, Mo or W, the gap in r²SCAN is typically 0 to 15% below the measured edge of absorption, by our tests.", "r²SCAN can choose the wrong magnetic order, or give one to a crystal that really has none."], "caution": "The crystal's structure or ground state is in some doubt; see the notes after the results.", "structure": {"cell": {"a": 13.386, "b": 5.061, "c": 12.589, "beta": 108.85}, "sites": [["Gd", "8f", 0.1976, 0.0071, 0.0939], ["Ti", "8f", 0.0306, 0.4474, 0.9027], ["Ti", "8f", 0.1123, 0.0592, 0.3096], ["O", "4e", 0, 0.3472, 0.25], ["O", "8f", 0.0462, 0.1395, 0.6671], ["O", "8f", 0.0688, 0.347, 0.0564], ["O", "8f", 0.1401, 0.2748, 0.4416], ["O", "8f", 0.1607, 0.2325, 0.9025], ["O", "8f", 0.2212, 0.1764, 0.2757]], "relaxed_in": "r²SCAN", "starting_structure": "a guess, made by putting other elements into another crystal's structure, and relaxing or resizing it with learned potentials"}, "values": {"sites": {"Gd": {"isomer_shift_mm_per_s": 0.58, "quadrupole_coupling_mm_per_s": -3.57, "Vzz_1e21_V_per_m2": -8.11, "asymmetry": 0.89, "Vzz_axis": "towards a neighbouring O"}}}, "ground_state": {"method": "r²SCAN", "program": "dft", "energy_above_hull_meV_per_atom": 0, "magnetic_order": "antiferromagnetic", "kind_of_order_is_decided_in_this_method": false}, "notes_on_the_results": {"notes": ["No hyperfine field is given, since in our tests at Eu and Gd its contact part was 3 to 8 times the whole measured field.", "The remaining notes are on the crystal's structure and ground state.", "The magnetic order is undecided, since the lowest states are too close to rank with confidence."]}, "run_times": {"this_property": ["r²SCAN single point with electric field gradients (34 atoms, 120 k-points, spin-polarised): 1.9 min on 16 vCPUs (AMD EPYC)."]}}